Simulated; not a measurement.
{"property": "capture of carriers at a defect's level", "host": "4H-SiC", "formula": "SiC", "space_group": "P6_3mc", "defect": "Ti on a site of Si next to a vacancy of C", "symbol": "Ti_Si–v_C", "level": "(0/-1)", "lies_on": "the hexagonal site of C and the quasi-cubic site of Si", "series": ["Capture at the levels of Ti_Si–v_C in 4H-SiC", "Capture at the (0/-1) level of Ti_Si in 4H-SiC, alone and with a neighbouring defect", "Capture at the (0/-1) level of v_C in 4H-SiC, alone and with a neighbouring defect"], "method": "Every value is calculated by DFT, and not measured, in our plane-wave PAW DFT code. Each is under its method's name: the screened hybrid HSE06; DD-r²SCAN, which is r²SCAN with a share of 1/ε∞ = 0.151 of unscreened exact exchange; the middle-range hybrid HISS; or plain r²SCAN, whose gap is too narrow. The cell has 160 sites, on r²SCAN's lattice, with a shifted 2×2×2 k-mesh and smooth cutoffs centred on 390 eV (HSE06, DD-r²SCAN, HISS and r²SCAN). Each charge's start came from a search of many sites, shapes and spins in r²SCAN and HSE06, on an earlier build. HSE06 relaxed those starts. To find two states that a downhill path joins, one charge's structure is then given the other charge and relaxed. Each method relaxed both states at those spins, and followed each along the line through the minima, with closed shells kept unpolarised. Lower electronic states were searched for at both minima's structures, and not at the other points. The points take a looser SCF tolerance than the default, which moved a test's energy by under 0.2 meV. Where the carrier leaves its orbital on the defect, the difference of the two curves is extended as a straight line. Levels have Kumagai and Oba's correction (Phys. Rev. B 89, 195205), and count from that method's own band edges. The ions beyond the cell are added, as a second vibration that a point charge displaces, to the relaxation energies, Huang–Rhys factors, light, barriers and cross-sections. Cross-sections follow Alkauskas, Yan and Van de Walle (Phys. Rev. B 90, 075202), on each method's anharmonic curves. All take HSE06's electron–phonon coupling with the bands within 26 meV of the edge, uncorrected for the cell's charge, and a point charge's Sommerfeld factor at HSE06's harmonic mean mass. That analysis is by our own code. There is no spin–orbit coupling, dispersion term, vibrational entropy or narrowing of the gap by vibrations.", "lab_check": {"result": "This kind missed most of the marks that were set before it was compared with measurements. Only its levels passed. The figures are HSE06's, mostly for Si, Ge and GaN, and no gate oxide or silicon nitride was checked.", "levels": "Passed in HSE06 and DD-r²SCAN, and missed in the other two. 55 of 57 were found, and missed by 0.13 eV on average (10% of the gap), and by up to 0.67. DD-r²SCAN's missed by 0.13, HISS's by 0.18 and r²SCAN's by 0.28. Differences within a host missed by 0.14 eV, which is 90% of their mean size, though those over 0.2 eV had the right sign in 93% of pairs. The only three in oxides (Ga₂O₃ and ZnO) were all about 0.4 eV too shallow (34 to 71% of their depth). HSE06's gaps of GaN and AlN are 8% too narrow, and the other hybrids' 5 to 16% too wide. Oxides' gaps may be further off.", "relaxation_energies": "Missed. 20 were too large by 0.17 eV on average (53% of the measured mean), as an offset and not a factor, and the other hybrids' were larger still. In GaN about 0.07 eV of that comes from how the measured ones are defined. Changes within a host were good to 28%, and those over 0.1 eV had the right sign in 96% of pairs. Ten phonon energies were 37% too low, largely as they leave out the ions beyond the cell.", "light": "Missed. All 16 energies were too low, by 0.45 eV on average (17%; DD-r²SCAN's missed by 12% and HISS's by 11%) and by up to 1.3 in ZnO, though changes over 0.2 eV within a host all had the right sign. Ten widths in GaN were within 11% on average, but their order was unreliable.", "cross_sections": "Missed badly. 30 of 44 got a value. The 16 that release under three times their relaxation energy were off by a median factor of 10, and by up to 10⁵. The other 14 were off by a median factor of about 6,000, and by up to 10¹⁰ or more, nearly all too low, as were all 7 at attractive centres.", "barriers": "Missed. The cross-sections' own had a value for only 11, which missed by 0.02 eV on average, or as much as their size. Of the 16 classical barriers on the curves, 8 were under 0.1 eV, and the rest were 0.12 to 2.3 eV. So a high barrier or a small cross-section here doesn't show that the real capture is slow."}, "known_error": "A random sample, of 69 levels of 25 defects, was repeated in HSE06 in a cell about twice as large, at one k-point. In gaps over 2 eV the levels moved by 0.3% of the gap on average, the relaxation energies by 1.5% of their mean and the barriers by 5% of theirs. In narrower gaps those were 1.3%, 7% and 27%, the last mostly in a few cases. Cross-sections typically moved under twofold, but at worst by over 10⁵ (in Ge). By the later, fuller set of those repeats, about one in nine distances between the minima, and one in seven Huang–Rhys factors, moved by 10% or more. Searching 26 crossings in all coordinates changed their barriers by about 20% of their mean, and lowered 5 by over 0.1 eV. In a small cell, VASP's HSE06 repeated 172 sums of the two relaxation energies to 0.3% of their mean in the wider gaps, and to 0.5% in the narrower. In one more it ended in another electronic state, and was 55% higher. A barrier that rests on an extended curve is rough. Searching 61 defects again, with three times the random moves, found a lower state at 7 of their 183 stable charges (4%).", "definitions": "Q is the mass-weighted distance along the straight line from the higher charge's minimum (x = 0) to the lower's (x = 1). A charge's relaxation energy is its energy at the other's structure above its own minimum. Its phonon energy is from the cell's curvature along Q about that minimum, and its Huang–Rhys factor counts the phonons in its relaxation. A barrier on the curves is the least classical energy at which the two states meet, with the carrier at its band's edge. Tunnelling or a crossing off the line can make a real activation energy far lower, and a repulsive centre's field adds to it. Marcus's is (released − λ)²/4λ, for the mean relaxation energy λ, where the two are within twofold. A capture is inverted if it releases more than the final charge's relaxation energy. Light's energies are vertical ones, between the level and that band's edge. They're given where they lie in the gap and both charges keep the carrier on the defect, and don't show that it glows. A width is at half height, for a Gaussian. It takes one vibration along the line for all those in the cell, and so is narrower than they would give wherever soft and stiff ones both take part. A cross-section is for direct capture by many phonons alone, into one final structure, and is the coefficient over √(3kT/m), with the density-of-states mass. It leaves out capture through excited or hydrogen-like states, other vibrations, Auger capture and light, so a real one can be far larger. The carrier is taken to be in its band, though many oxides trap holes by themselves. A host's atom between the sites, with an empty site beside it, has sometimes just swung aside by about 1 Å, with its bonds whole. A small v is a vacancy.", "notes_with_values_in_HSE06_unless_they_name_another_method": ["Some of these results are doubtful; see the notes after them."], "band_gap_eV": {"HSE06": 3.14, "DD-r²SCAN": 3.5, "HISS": 3.68, "r²SCAN": 2.61}, "level_above_valence_band_eV": {"HSE06": 1.91, "DD-r²SCAN": 2.01, "HISS": 2.15, "r²SCAN": 1.55}, "distance_between_the_minima_u½Å": {"HSE06": 1.29, "DD-r²SCAN": 1.29, "HISS": 1.32, "r²SCAN": 1.24}, "longest_move_of_an_atom_Å": {"HSE06": 0.11, "DD-r²SCAN": 0.11, "HISS": 0.11, "r²SCAN": 0.1}, "part_of_each_relaxation_energy_from_ions_beyond_the_cell_eV": 0.09, "states": [{"charge": 0, "net_spin_μB": 0, "structure_in_HSE06": "One Ti lies 0.42 Å from a 4-fold site of Si, with 3 C at 2.02 to 2.19 Å. A 4-fold site of C is empty, 1.55 Å from the Ti.", "relaxation_energy_eV": {"HSE06": 0.47, "DD-r²SCAN": 0.47, "HISS": 0.52, "r²SCAN": 0.43}, "phonon_energy_meV": {"HSE06": 43, "DD-r²SCAN": 44, "HISS": 45, "r²SCAN": 43}, "Huang_Rhys_factor": {"HSE06": 9.5, "DD-r²SCAN": 9.5, "HISS": 10.0, "r²SCAN": 8.7}}, {"charge": -1, "net_spin_μB": 1, "structure_in_HSE06": "One Ti lies 0.43 Å from a 4-fold site of Si, with 3 C at 2.07 to 2.18 Å and 1 Si at 2.63 Å. A 4-fold site of C is empty, 1.50 Å from the Ti.", "relaxation_energy_eV": {"HSE06": 0.47, "DD-r²SCAN": 0.48, "HISS": 0.52, "r²SCAN": 0.44}, "phonon_energy_meV": {"HSE06": 45, "DD-r²SCAN": 46, "HISS": 47, "r²SCAN": 45}, "Huang_Rhys_factor": {"HSE06": 9.3, "DD-r²SCAN": 9.4, "HISS": 9.9, "r²SCAN": 8.6}}], "electron_capture": {"reaction": "Ti_Si–v_C(0) + e⁻ → Ti_Si–v_C(-1)", "centre": "neutral", "energy_released_eV": {"HSE06": 1.23, "DD-r²SCAN": 1.5, "HISS": 1.53, "r²SCAN": 1.06}, "barrier_rests_on_an_extended_curve_in": "HSE06, DD-r²SCAN, HISS and r²SCAN", "Marcus's_barrier_eV": {"HSE06": 0.31, "DD-r²SCAN": 0.54, "HISS": 0.5, "r²SCAN": 0.22}, "emitted_light_eV": {"HSE06": 0.76, "DD-r²SCAN": 1.01, "HISS": 1.01, "r²SCAN": 0.62}, "its_width_at_0_K_eV": {"HSE06": 0.39, "DD-r²SCAN": 0.39, "HISS": 0.4, "r²SCAN": 0.38}, "absorbed_light_that_frees_the_carrier_eV": {"HSE06": 1.69, "DD-r²SCAN": 1.97, "HISS": 2.05, "r²SCAN": 1.49}, "direct_multiphonon_cross_section_at_300_K_cm²": {"HSE06": 2.2e-19, "DD-r²SCAN": 6.2e-21, "HISS": 7.5e-21, "r²SCAN": 1.1e-18}, "its_range_among_the_hybrids_in_decades": 1.6, "in_HSE06": {"coupling_eV_per_u½Å": 0.0045, "coupling_taken_at": "Ti_Si–v_C(-1)", "Sommerfeld_factor_at_300_K": 1.0, "coefficient_at_300_K_cm³_per_s": 4.3e-12, "cross_section_cm²": {"150 K": 1.5e-19, "450 K": 4.1e-19}, "its_activation_energy_near_300_K_eV": 0.03}}, "hole_capture": {"reaction": "Ti_Si–v_C(-1) + h⁺ → Ti_Si–v_C(0)", "centre": "attractive", "energy_released_eV": {"HSE06": 1.91, "DD-r²SCAN": 2.01, "HISS": 2.15, "r²SCAN": 1.55}, "barrier_rests_on_an_extended_curve_in": "DD-r²SCAN", "barrier_on_the_curves_eV": {"HSE06": "not found, as too few points count", "DD-r²SCAN": "over 0.6", "HISS": "not found, as too few points count", "r²SCAN": "not found, as too few points count"}, "Marcus's_barrier_eV": {"HSE06": 1.11, "DD-r²SCAN": 1.22, "HISS": 1.29, "r²SCAN": 0.71}, "emitted_light_eV": {"HSE06": 1.45, "DD-r²SCAN": 1.53, "HISS": 1.63, "r²SCAN": 1.12}, "its_width_at_0_K_eV": {"HSE06": 0.38, "DD-r²SCAN": 0.39, "HISS": 0.41, "r²SCAN": 0.37}, "absorbed_light_that_frees_the_carrier_eV": {"HSE06": 2.38, "DD-r²SCAN": 2.49, "HISS": 2.67, "r²SCAN": 1.99}, "no_cross_section": "The curves give none."}, "agreement_between_methods": {"the_level_lies": {"in the gap's upper half": "HSE06, DD-r²SCAN, HISS and r²SCAN"}, "the_electron's_capture_is": {"inverted": "HSE06, DD-r²SCAN, HISS and r²SCAN"}, "the_hole's_capture_is": {"inverted": "HSE06, DD-r²SCAN, HISS and r²SCAN"}, "range_of_λ_among_the_hybrids_as_percent_of_its_mean": 10}, "atoms_in_HSE06": {"orbital_that_takes_the_carrier": "By Löwdin's projections at x = 0.5 and one k-point, which can make like atoms differ, it has 24% on Ti1 (mostly d), 16% on Si1 (mostly p) and 16% on Si2 (mostly p), and 5% on the half of the atoms that is furthest from the defect.", "bonds_and_near_distances_that_change_most_Å_from_0_to_-1": ["Si1–Ti1 2.888 → 2.749", "Si2–Ti1 2.886 → 2.752", "Si3–Si2 3.176 → 3.092", "C4–Ti1 2.875 → 2.929", "C6–Si4 1.934 → 1.881", "Si5–C5 1.934 → 1.882", "C2–Ti1 2.024 → 2.075", "C1–Ti1 2.022 → 2.073", "C7–Si1 1.871 → 1.912"], "shortest_distances_between_a_vacancy's_neighbours_Å": ["Si–Ti 2.65 → 2.63 (3.08 in the perfect crystal)", "Si–Ti 2.89 → 2.75 (3.08 in the perfect crystal)", "Si–Ti 2.89 → 2.75 (3.08 in the perfect crystal)", "Si–Si 2.92 → 2.95 (3.08 in the perfect crystal)", "Si–Si 3.17 → 3.09 (3.08 in the perfect crystal)", "Si–Si 3.18 → 3.09 (3.08 in the perfect crystal)"], "columns": "atom | place at x = 0, in Å from the defect's middle | move to x = 1, in Å | moments at x = 0 and 1, in μB | Bader charges likewise", "nearest_atoms": ["Ti1 | 0.66 -0.38 0.15 | -0.06 0.03 0.05 | 0.00 0.31 | 1.68 1.65", "Si1 | -2.20 -0.42 0.56 | 0.08 -0.06 -0.03 | 0.00 0.14 | 2.11 1.93", "Si2 | -0.74 2.11 0.57 | 0.09 -0.03 -0.04 | 0.00 0.14 | 2.11 1.93", "Si3 | -0.61 0.35 -2.07 | 0.00 0.00 0.04 | 0.00 0.03 | 1.81 1.78", "C1 | 2.48 0.42 -0.19 | -0.01 0.03 -0.01 | 0.00 0.01 | -2.62 -2.68", "C2 | 0.88 -2.36 -0.19 | -0.03 -0.01 0.00 | 0.00 0.01 | -2.62 -2.68", "C3 | 0.84 -0.48 2.33 | 0.00 0.00 0.03 | 0.00 0.00 | -2.66 -2.68", "C4 | 0.94 -0.54 -2.71 | -0.01 0.00 0.00 | 0.00 0.01 | -2.86 -2.86", "C5 | -2.15 -2.21 -0.14 | -0.05 -0.08 0.00 | 0.00 0.06 | -2.78 -2.82", "C6 | 0.84 2.96 -0.14 | 0.04 0.09 0.00 | 0.00 0.06 | -2.78 -2.82", "C7 | -3.73 0.40 -0.14 | 0.03 -0.03 0.00 | 0.00 0.00 | -2.84 -2.83", "Si4 | 0.86 4.79 0.49 | 0.02 0.03 -0.01 | 0.00 0.02 | 2.84 2.85", "Si5 | -3.72 -3.14 0.49 | -0.01 -0.03 -0.01 | 0.00 0.02 | 2.83 2.85"]}, "curves_in_HSE06": {"columns": "x | Q in u½Å | the cell's energy in eV above its own minimum, of Ti_Si–v_C(0) | of Ti_Si–v_C(-1). Brackets mark a point that the curve leaves out, as one charge's electrons are changing their state there or before it, and a dash one that wasn't obtained.", "points": ["-2.71 | -3.51 | 2.592 | –", "-1.97 | -2.55 | 1.393 | –", "-1.28 | -1.66 | 0.595 | (1.778)", "-0.61 | -0.79 | 0.138 | 0.962", "0.00 | 0.00 | 0.000 | 0.383", "0.25 | 0.32 | 0.023 | 0.218", "0.50 | 0.65 | 0.094 | 0.098", "0.75 | 0.97 | 0.212 | 0.025", "1.00 | 1.29 | 0.377 | 0.000", "1.59 | 2.06 | 0.962 | 0.146", "2.20 | 2.84 | (1.657) | (0.505)", "3.87 | 5.01 | – | (2.742)"]}, "host_crystal": {"primitive_cell_Å": ["3.0779 0.0000 0.0000", "-1.5390 2.6655 0.0000", "0.0000 0.0000 10.0772"], "supercell_matrix": [[0, 4, 0], [2, -1, -1], [-5, -2, 0]], "nearest_image_Å": 12.3, "means_over_directions_in_r²SCAN": {"optical_permittivity": 6.64, "static_permittivity": 10.0, "mean_longitudinal_optical_phonon_meV": 121}, "masses_of_one_band_and_valley_in_HSE06": {"electron": {"density_of_states": 0.35, "harmonic_mean": 0.34}, "hole": {"density_of_states": 1.6, "harmonic_mean": 0.68}}}, "notes_on_the_results": {"notes_with_values_in_HSE06_unless_they_name_another_method": ["In the search for starts Ti_Si–v_C(0) had another spin within 0.1 eV, so its spin is undecided.", "In r²SCAN the search's lowest Ti_Si–v_C(0) had a net spin of 2 μB, but that method's values here are at HSE06's spin.", "At the other charge's structure Ti_Si–v_C(0) has a lower electronic state than the one whose values are given: by 0.05 eV in HSE06 (net spin 0 μB), 0.12 eV in DD-r²SCAN (net spin 0 μB), 0.11 eV in HISS (net spin 0 μB) and 0.08 eV in r²SCAN (net spin 0 μB)."]}, "run_times": ["HSE06 relaxation and search for lower electronic states in our DFT code, 3 runs (159 atoms): 21 to 30 s each on one H200.", "HSE06 in our DFT code: both charges' relaxations, the points of both curves, and the searches for lower electronic states (159 atoms): 186 s on one H200.", "HSE06 relaxation of the perfect supercell, and band edges in the primitive cell, in our DFT code (160 atoms): 12 s on one H200.", "HSE06 electron–phonon couplings with the band edges in our DFT code (159 atoms): 99 s on one H100.", "DD-r²SCAN in our DFT code: both charges' relaxations, the points of both curves, and the searches for lower electronic states (159 atoms): 236 s on one H200.", "DD-r²SCAN relaxation of the perfect supercell, and band edges in the primitive cell, in our DFT code (160 atoms): 15 s on one H100.", "HISS in our DFT code: both charges' relaxations, the points of both curves, and the searches for lower electronic states (159 atoms): 236 s on one H200.", "HISS relaxation of the perfect supercell, and band edges in the primitive cell, in our DFT code (160 atoms): 33 s on one H200.", "r²SCAN in our DFT code: both charges' relaxations, the points of both curves, and the searches for lower electronic states (159 atoms): 931 s on 32 vCPUs (AMD EPYC).", "r²SCAN relaxation of the perfect supercell, and band edges in the primitive cell, in our DFT code (160 atoms): 17 s on 32 vCPUs (AMD EPYC)."]}